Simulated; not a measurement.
{"formula": "Na2Ti3O7", "space_group": "P2_1/m", "property": "the electronic and static permittivities, Born charges and optical vibrations at Γ", "method": {"name": "the dielectric response, starting from the crystal as relaxed in BLYP", "program": "our DFT code", "run_in": "BLYP", "as_run": ["Our DFT code calculated the response to a field and the vibrations at Γ by perturbation theory in BLYP, for the relaxed crystal."], "by_quantity": ["birefringence: BLYP, of the electrons alone, at long wavelengths; in size", "refractive index: BLYP, of the electrons alone, at long wavelengths"], "in_general": "Perturbation theory gives the electronic permittivity and, except in most magnets, the Born charges. Where it can't take the ground state's functional, another stands in. Harmonic vibrations give the ions' part. Against measurements, r²SCAN's electronic permittivity was typically 5% off (HSE06's 2%), at worst 31% high or 66% low, and the top frequency 3%. Across 120 crystals, r²SCAN's static permittivity was typically 4% off below 20, and 21% above. Our DFT code gives the electrons' response and force constants. A repeat uses VASP. Our own scripts take slopes where runs give only forces or Berry phases, impose symmetry and sum rules, find the modes, and apply Gonze and Lee's formulas."}, "notes": ["Our DFT code calculated the response to a field and the vibrations at Γ by perturbation theory in BLYP, for the relaxed crystal."], "values": {"electronic_permittivity": 4.46, "static_permittivity": 39.9, "refractive_index": 2.112, "birefringence": 0.297, "lowest_optical_vibration_at_Γ_in_cm⁻¹": 53, "highest_vibration_at_Γ_without_the_longitudinal_shift_in_cm⁻¹": 857, "highest_vibration_at_Γ_with_the_longitudinal_shift_in_cm⁻¹": 894}, "structure": {"cell": {"a": 8.74, "b": 3.824, "c": 9.365, "beta": 101.95}, "sites": [["Na", "2e", 0.003, 0.25, 0.1543], ["Na", "2e", 0.1819, 0.25, 0.6053], ["Ti", "2e", 0.5332, 0.25, 0.2782], ["Ti", "2e", 0.6487, 0.25, 0.984], ["Ti", "2e", 0.7464, 0.25, 0.6698], ["O", "2e", 0.3085, 0.25, 0.32], ["O", "2e", 0.4154, 0.25, 0.0456], ["O", "2e", 0.513, 0.25, 0.7518], ["O", "2e", 0.6565, 0.25, 0.4577], ["O", "2e", 0.7188, 0.25, 0.1849], ["O", "2e", 0.8232, 0.25, 0.9094], ["O", "2e", 0.9421, 0.25, 0.659]], "relaxed_in": "BLYP", "starting_structure": "a measured one from the Crystallography Open Database"}, "notes_on_the_results": {"notes": ["Electronic permittivity ε∞, with the ions held: 4.82 along b, and from 3.67 to 4.89 in the plane of a and c, with a mean of 4.46. Well below the gap and above the vibrations, the mean gives a refractive index of 2.112, and the birefringence is 0.297.", "Born charges in e, as means over directions, with their range over an element's sites: Na +1.22, Ti +4.47 to +5.09, O −2.75 to −1.91.", "Static permittivity, with the ions free and the cell held: 28.6 along b, and from 10.8 to 80.5 in the plane of a and c, with a mean of 39.9. Of the 35.5 that the ions add to the mean, 12.4 comes from the vibration at 53 cm⁻¹ (kinetic energy 85% Na and 11% O), 5.03 from that at 161 cm⁻¹ (46% O, 38% Na and 16% Ti) and 2.97 from that at 196 cm⁻¹ (50% Na, 31% O and 19% Ti). The polar vibrations' mean frequency, weighted by what each adds and taken over inverse squares, is 82 cm⁻¹.", "Optical vibrations at Γ, without the longitudinal shift, run from 53 to 857 cm⁻¹, and number 69. The lowest one's kinetic energy is 85% Na and 11% O, and the highest one's 81% O and 18% Ti. With the field that a long polar wave brings, the highest frequency in any direction is 894 cm⁻¹."]}, "run_times": {"this_calculation": ["Our DFT code, BLYP DFPT Γ-point phonons, permittivity and Born charges with their ground state (24 atoms, 48 k-points, 64-point k-mesh for the field's response in a reduced basis): 6.6 min on 16 vCPUs (AMD EPYC)."]}}